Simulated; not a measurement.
{"formula": "Dy2O3", "space_group": "Ia-3", "property": "a dopant's or impurity's charge states, levels and formation energy", "of": {"defect": "Mg on Dy's site", "site": ["Dy", "8a", 0, 0, 0]}, "series": ["Guests on Dy's site in Dy2O3 (Ia-3)", "Mg on Dy's site in different crystals"], "results": {"r²SCAN": {"method": {"name": "r²SCAN supercell at one k-point, searched from several starting structures in PBEsol, corrected for its size, and set against HSE06's band edges, with the energies of the states that are stable or nearly so from a larger supercell of 160 atoms", "program": "VASP 6.6.1 for the supercells and the alignment of the band edges, and our DFT code for the host's permittivities, gap in HSE06 and competing phases, with our own scripts for the search, the relaxations and the size correction", "known_error": "As it's run here, 23 levels of single acceptors were 0.20 eV from measured ones on average, or 48% of their mean depth, and mostly too deep. It gave no value for 1 more, which may be the harder ones. The tests of the method as it's run here weren't blind: the calculation, and our rules for which values count, were refined after results on those cases had been seen, though nothing was fitted to them. With earlier builds and no larger supercell, a blind test missed our pass mark on 15 acceptors, whose depths were 0.20 eV from measured ones on average (75% of the mean depth), and mostly too large. Localised holes have come out as much as 0.8 eV too deep, which for Zn in Ga₂O₃ was 108% of the measured depth. Formation energies were checked only for 8 interstitial 3d metals in Si, and were 0.43 eV (16%) from measured ones on average, and mostly too low.", "formation_energies": "They are VASP's, all lowered by 0.18 eV, which is our DFT code's difference from it on single points at a charge of −1, each with its own elements. That is because VASP's PAW files here are lighter. For these runs in our DFT code, VASP's structures were stretched evenly by 0.67% in length, to its own lattice for this crystal."}, "values": {"host_band_gap_in_HSE06_eV": 5.45, "stable_charges": null, "transition_levels": [{"charges": "+3/+2", "above_valence_band_eV": null, "below_conduction_band_eV": null}, {"charges": "+2/+1", "above_valence_band_eV": null, "below_conduction_band_eV": null}, {"charges": "+1/0", "above_valence_band_eV": null, "below_conduction_band_eV": null}, {"charges": "0/-1", "rests_on": "the carrier's orbital in the distorted cell without it, which avoids self-interaction", "above_valence_band_eV": 1.15, "below_conduction_band_eV": 4.31, "kind": "hole localised at the defect"}], "formation_energy_with_fermi_level_at_valence_band_top_eV": {"+3": 1.01, "+2": null, "+1": 1.92, "0": 2.44, "-1": 3.59}, "formation_energy_with_fermi_level_in_mid_gap_eV": 0.86, "growth_for_these_energies": {"favours_the_defect": "most", "chemical_potentials_from_elements_at_0_K_eV": {"Mg": -4.85, "Dy": -7.83}, "in_equilibrium_with": ["O₂ gas at 1000 K and 1 bar", "solid MgO from the Materials Project"]}, "unpaired_electrons_outside_4f_shells": {"+3": 0, "+1": 0, "0": 1, "-1": 0}, "capture_of_a_carrier": {"charge_before": 0, "captures": "electron", "zero_phonon_line_eV": 4.31, "relaxation_energy_eV": 1.19, "mean_phonon_energy_meV": 51, "huang_rhys_factor": 23.6, "classical_barrier_to_nonradiative_capture_eV": 2.03, "emission_peak_if_radiative_eV": 3.11, "emission_width_at_300_K_eV": 0.67}}, "bader_charges": {"method": "Bader's partition of r²SCAN's density in our DFT code, on VASP's structures and spins, in units of e. They are usually much smaller than formal charges. For these runs in our DFT code, VASP's structures were stretched evenly by 0.67% in length, to its own lattice for this crystal.", "by_the_cell's_charge": {"+3": {"guest": 1.76, "atom_that_it_replaces": 2.17, "nearest_neighbours": [{"element": "O", "count": 5, "mean_charge": -1.22, "in_the_perfect_crystal": -1.44}]}, "+1": {"guest": 1.76, "atom_that_it_replaces": 2.17, "nearest_neighbours": [{"element": "O", "count": 6, "mean_charge": -1.26, "in_the_perfect_crystal": -1.44}]}, "−1": {"guest": 1.77, "atom_that_it_replaces": 2.17, "nearest_neighbours": [{"element": "O", "count": 6, "mean_charge": -1.48, "in_the_perfect_crystal": -1.44}]}}}, "second_code": {"method": "Our DFT code repeated the stable states in r²SCAN as single points on VASP's structures and spins, with its own PAW files and its own energies of the elements. It then searched each for a lower electronic state, with the spin free and the atoms held. The structures, the band edges, any change in a larger supercell and any hydrogen-like estimate are taken from the first calculation, so those aren't checked. For these runs in our DFT code, VASP's structures were stretched evenly by 0.67% in length, to its own lattice for this crystal. For a localised carrier only the closed shell at its structure was repeated, since its energy is taken from that.", "levels_above_valence_band": {"(0/−1)": {"VASP_eV": 1.15, "dft_eV": 1.12, "difference_as_percent_of_the_gap": -0.4}}, "formation_energy_from_the_elements_in_mid_gap": {"VASP_eV": 4.02, "dft_eV": 3.85, "difference_as_percent": -4.4}, "search_by_charge": {"+3": "It found no state more than 0.05 eV lower.", "+1": "It found no state more than 0.05 eV lower.", "−1": "It found no state more than 0.05 eV lower."}}}, "HSE06": {"method": {"name": "HSE06 supercell at one k-point, with the atoms relaxed from where r²SCAN left them after a search in PBEsol, and also from where the other hybrid did, and corrected for its size, with r²SCAN's changes of energy in a larger supercell of 160 atoms", "program": "Our DFT code, after the semilocal runs in VASP 6.6.1, with our own scripts for the search, the relaxations and the size correction", "known_error": "As it's run here, 22 levels of single acceptors were 0.12 eV from measured ones on average, or 29% of their mean depth. It gave no value for 2 more, which may be the harder ones. The tests of the method as it's run here weren't blind: the calculation, and our rules for which values count, were refined after results on those cases had been seen, though nothing was fitted to them. It usually binds a localised hole less deeply than the study in r²SCAN does."}, "values": {"host_band_gap_eV": 5.46, "stable_charges": [3, 1, -1], "transition_levels": [{"charges": "+3/+1", "above_valence_band_eV": 0.54, "below_conduction_band_eV": 4.92}, {"charges": "+1/-1", "above_valence_band_eV": 0.91, "below_conduction_band_eV": 4.55}], "further_charges_may_be_stable": true}}, "DD-RSH-CAM": {"method": {"name": "DD-RSH-CAM supercell at one k-point, with the atoms relaxed from where r²SCAN left them after a search in PBEsol, and also from where the other hybrid did, and corrected for its size, with r²SCAN's changes of energy in a larger supercell of 160 atoms", "program": "Our DFT code, after the semilocal runs in VASP 6.6.1, with our own scripts for the search, the relaxations and the size correction", "known_error": "As it's run here, 20 levels of single acceptors were 0.53 eV from measured ones on average, or 122% of their mean depth, and mostly too deep. We count that as a miss. It gave no value for 4 more, which may be the harder ones. The tests of the method as it's run here weren't blind: the calculation, and our rules for which values count, were refined after results on those cases had been seen, though nothing was fitted to them. Localised holes have come out over 1 eV too deep, which for Li in MgO is over 150% of the measured depth."}, "values": {"host_band_gap_eV": 6.73, "stable_charges": [3, 2, 1, -1], "further_charges_may_be_stable": true, "transition_levels": [{"charges": "+3/+2", "above_valence_band_eV": 1.48, "below_conduction_band_eV": 5.25}, {"charges": "+2/+1", "above_valence_band_eV": 1.57, "below_conduction_band_eV": 5.15}, {"charges": "+1/-1", "above_valence_band_eV": 1.93, "below_conduction_band_eV": 4.79}]}}}, "formation_energy_from_the_elements_in_mid_gap": {"about": "The guest comes from its element at 0 K, and any atom that it replaces returns to its own, so no compound limits their chemical potentials. The Fermi level is in the middle of HSE06's gap, and each method has its own lowest charge there. The elements have r²SCAN's structures and magnetic orders in each method, but for weak moments and moves worth under 0.05 eV, and any change that r²SCAN found in a larger supercell is added in each. Unless it's noted otherwise, the r²SCAN and rev-vdW-DF2 values are VASP's, shifted by our DFT code's difference from it on single points in r²SCAN. The HSE06 value comes from the same code and supercells as its levels, with no dispersion forces. The rev-vdW-DF2 value comes from single points in VASP on r²SCAN's structures and spins, at each charge within 0.5 eV of the lowest in r²SCAN. HSE06's and rev-vdW-DF2's formation energies haven't been checked against measurements. The 4f electrons of Dy are held in the core, in the metal too, which may move all these values alike by some tenths of an eV.", "r²SCAN": {"program": "VASP, shifted towards our DFT code", "charge": -1, "energy_eV": 3.85}, "HSE06": {"no_value": "It isn't settled in this method."}, "rev-vdW-DF2": {"program": "VASP, shifted towards our DFT code", "charge": -1, "energy_eV": 3.48}, "agreement": {"on_the_sign": "they agree", "spread_eV": 0.37, "spread_as_percent_of_the_mean_size": 10}}, "explaining_quantities": {"about": "These are for the first supercell, and the charges that came out stable, except those whose energy is only an estimate. Each functional relaxes from the last one's structure, and stops once it's predicted to gain under 8 meV more (16 in r²SCAN, after its first step), so distances may be a few hundredths of an Å off its own minimum, or still the last one's. One k-point can split bonds that should be equal, by as much as 6% for a soft centre in a narrow gap, and so a splitting of that size doesn't show a real distortion. A guest's move off its site may be false too. Orbitals are Kohn–Sham ones at the supercell's one k-point, which misses the band edges, and count from that functional's own valence-band top with no correction for the cell's charge, so they aren't transition levels. The nearest atoms needn't all be bonded.", "host_band_edges_on_r²SCAN's_structure_with_the_mean_potentials_aligned": {"r²SCAN": {"valence_band_top_eV": 0.0, "conduction_band_bottom_eV": 4.52}, "HSE06": {"valence_band_top_eV": -0.75, "conduction_band_bottom_eV": 4.7}}, "host_static_permittivity_in_r²SCAN_principal_values": [12.7, 12.7, 12.7], "r²SCAN": {"moments_and_shares": "within VASP's atomic spheres", "nearest_atoms_of_the_replaced_atom_Å": {"O": [2.28, 2.28, 2.28, 2.28, 2.28, 2.28]}, "by_charge": {"+3": {"is_settled": false, "nearest_atoms_Å": {"O": [1.99, 2.02, 2.02, 2.05, 2.38, 2.6]}, "guest_off_its_site_Å": 0.48, "largest_move_of_a_host_atom_Å": 1.17, "the_cell's_moment_μB": 0, "highest_filled_orbital": {"eV": -0.06, "percent_on_the_guest": 0}, "lowest_empty_orbital": {"eV": 3.2, "percent_on_the_guest": 0}}, "+1": {"is_settled": false, "nearest_atoms_Å": {"O": [2.03, 2.03, 2.07, 2.14, 2.24, 2.33]}, "guest_off_its_site_Å": 0.34, "the_cell's_moment_μB": 0, "highest_filled_orbital": {"eV": 0.02, "percent_on_the_guest": 0}, "lowest_empty_orbital": {"eV": 3.17, "percent_on_the_guest": 0}}, "0": {"is_settled": false, "nearest_atoms_Å": {"O": [2.13, 2.14, 2.14, 2.23, 2.25, 2.27]}, "guest_off_its_site_Å": 0.14, "largest_move_of_a_host_atom_Å": 0.28, "percent_of_the_trapped_carrier_on_the_guest": 0}, "-1": {"is_settled": false, "no_atom_moved_in_this_functional": true, "nearest_atoms_Å": {"O": [2.23, 2.23, 2.23, 2.26, 2.26, 2.28]}, "guest_off_its_site_Å": 0.02, "largest_move_of_a_host_atom_Å": 0.07, "the_cell's_moment_μB": 0, "highest_filled_orbital": {"eV": 0.07, "percent_on_the_guest": 0}, "lowest_empty_orbital": {"eV": 4.9, "percent_on_the_guest": 1}}}}, "HSE06": {"moments_and_shares": "Hirshfeld's and Voronoi's, in our DFT code", "nearest_atoms_of_the_replaced_atom_Å": {"O": [2.28, 2.28, 2.28, 2.28, 2.28, 2.28]}, "by_charge": {"+3": {"nearest_atoms_Å": {"O": [1.99, 2.0, 2.02, 2.33, 2.61]}, "guest_off_its_site_Å": 0.49, "largest_move_of_a_host_atom_Å": 1.17, "the_cell's_moment_μB": 0, "highest_filled_orbital": {"eV": -0.05, "percent_on_the_guest": 0}, "lowest_empty_orbital": {"eV": 4.83, "percent_on_the_guest": 1}}, "+1": {"nearest_atoms_Å": {"O": [2.06, 2.11, 2.21, 2.3]}, "guest_off_its_site_Å": 0.34, "largest_move_of_a_host_atom_Å": 0.74, "the_cell's_moment_μB": 0, "highest_filled_orbital": {"eV": 0.03, "percent_on_the_guest": 0}, "lowest_empty_orbital": {"eV": 4.87, "percent_on_the_guest": 0}}, "-1": {"nearest_atoms_Å": {"O": [2.21, 2.21, 2.21, 2.23, 2.24, 2.25]}, "guest_off_its_site_Å": 0.02, "largest_move_of_a_host_atom_Å": 0.08, "the_cell's_moment_μB": 0, "highest_filled_orbital": {"eV": 0.07, "percent_on_the_guest": 0}, "lowest_empty_orbital": {"eV": 5.84, "percent_on_the_guest": 1}}}}, "DD-RSH-CAM": {"moments_and_shares": "Hirshfeld's and Voronoi's, in our DFT code", "nearest_atoms_of_the_replaced_atom_Å": {"O": [2.28, 2.28, 2.28, 2.28, 2.28, 2.28]}, "by_charge": {"+3": {"nearest_atoms_Å": {"O": [1.95, 1.98, 1.98, 2.0, 2.32, 2.65]}, "guest_off_its_site_Å": 0.49, "largest_move_of_a_host_atom_Å": 1.2, "the_cell's_moment_μB": 0, "highest_filled_orbital": {"eV": -0.05, "percent_on_the_guest": 0}, "lowest_empty_orbital": {"eV": 6.37, "percent_on_the_guest": 1}}, "+2": {"nearest_atoms_Å": {"O": [1.97, 1.97, 1.99, 1.99, 2.22, 2.71]}, "guest_off_its_site_Å": 0.52, "largest_move_of_a_host_atom_Å": 1.09, "the_cell's_moment_μB": 1, "moment_on_the_guest_μB": 0.0, "highest_filled_orbital": {"eV": -0.06, "percent_on_the_guest": 0}, "lowest_empty_orbital": {"eV": 4.1, "percent_on_the_guest": 1}}, "+1": {"nearest_atoms_Å": {"O": [2.0, 2.0, 2.05, 2.09, 2.2, 2.3]}, "guest_off_its_site_Å": 0.34, "largest_move_of_a_host_atom_Å": 0.76, "the_cell's_moment_μB": 0, "highest_filled_orbital": {"eV": 0.04, "percent_on_the_guest": 0}, "lowest_empty_orbital": {"eV": 6.57, "percent_on_the_guest": 0}}, "-1": {"nearest_atoms_Å": {"O": [2.2, 2.21, 2.21, 2.23, 2.23, 2.25]}, "guest_off_its_site_Å": 0.02, "largest_move_of_a_host_atom_Å": 0.08, "the_cell's_moment_μB": 0, "highest_filled_orbital": {"eV": 0.07, "percent_on_the_guest": 0}, "lowest_empty_orbital": {"eV": 7.14, "percent_on_the_guest": 1}}}}}, "structure": {"host": {"relaxed_in": "r²SCAN", "relaxed_by": "VASP 6.6.1", "cell": {"a": 10.599}, "sites": [["Dy", "8a", 0, 0, 0], ["Dy", "24d", 0.2823, 0, 0.25], ["O", "48e", 0.0986, 0.1412, 0.6295]], "starting_structure": "a calculated one from the Materials Project"}, "defect_in_r²SCAN": {"supercell_vectors_Å": [[0.0, 0.0, -10.599], [0.0, 10.599, 0.0], [10.599, 0.0, 0.0]], "the_16_nearest_atoms_from_the_guest_by_charge_Å": {"+3, not settled": [["O", -1.22, 0.72, -1.39], ["O", 0.94, -1.66, 0.67], ["O", -0.89, 1.0, 1.51], ["O", 1.59, 0.95, -0.87], ["O", 1.11, -1.93, -0.85], ["O", -2.07, -1.46, 0.58], ["Dy", 0.14, 2.25, -2.18], ["Dy", -2.51, 1.88, 0.16], ["Dy", 2.48, -0.36, -2.43], ["O", -3.23, -1.55, -0.41], ["Dy", -2.23, -0.34, 2.82], ["Dy", -2.76, -0.35, -2.51], ["Dy", 2.76, 2.54, 0.17], ["Dy", 0.13, 2.2, 3.12], ["O", -1.36, 3.53, -0.86], ["O", 1.18, 3.37, 1.55]], "+1, not settled": [["O", -1.17, 0.77, -1.46], ["O", -0.83, 1.24, 1.38], ["O", 1.42, -1.26, 0.83], ["O", 1.22, -1.62, -0.67], ["O", 1.65, 1.15, -1.01], ["O", -1.32, -1.6, 1.06], ["Dy", -2.43, 2.03, 0.02], ["Dy", 0.2, 2.37, -2.27], ["Dy", -2.08, -0.26, 2.64], ["Dy", 2.55, -0.17, -2.54], ["Dy", 0.16, -2.9, 2.22], ["Dy", -2.76, -0.27, -2.62], ["Dy", 0.21, 2.36, 2.99], ["Dy", 2.84, 2.72, 0.02], ["O", -1.28, 3.67, -1.02], ["O", 1.26, 3.56, 1.41]], "0, not settled": [["O", 1.27, -0.9, 1.45], ["O", 0.92, -1.36, -1.36], ["O", -1.39, 1.04, -1.26], ["O", -1.06, 1.54, 1.21], ["O", -1.55, -1.29, 1.02], ["O", 1.41, 1.46, -1.02], ["Dy", 2.52, -2.16, -0.01], ["Dy", -0.07, -2.51, 2.27], ["Dy", 2.18, 0.11, -2.61], ["Dy", -2.38, 0.05, 2.58], ["Dy", -0.06, 2.72, -2.23], ["Dy", -2.78, 2.43, 0.0], ["Dy", -0.08, -2.52, -2.97], ["Dy", 2.88, 0.11, 2.63], ["Dy", -2.71, -2.88, -0.01], ["Dy", 2.56, 3.07, 0.0]], "-1, not settled": [["O", -1.01, 1.45, 1.35], ["O", 1.46, 1.34, -1.02], ["O", 1.36, -1.02, 1.45], ["O", -1.37, 1.0, -1.49], ["O", -1.48, -1.38, 1.0], ["O", 1.02, -1.5, -1.39], ["Dy", -2.27, -0.03, 2.59], ["Dy", -2.6, 2.25, -0.01], ["Dy", -0.02, 2.58, -2.28], ["Dy", 0.0, -2.61, 2.24], ["Dy", 2.25, -0.01, -2.61], ["Dy", 2.59, -2.28, -0.03], ["Dy", 0.0, 2.61, 2.96], ["Dy", 2.62, 2.95, -0.01], ["Dy", 2.97, -0.01, 2.61], ["Dy", -2.98, -0.02, -2.64]]}}}, "notes": {"on all the methods": ["Charges from +3 to −1 were calculated, in a supercell of 80 atoms whose images lie 10.6 Å apart. There, at one mean-value k-point, away from Γ, VASP relaxed 98 defect structures with PBEsol, and then, with r²SCAN, the best at each charge that the defect held. A relaxation stops, often at its first step in the second functional, once it is predicted to gain under 4 meV more in the first or 8 meV in the second (16 after its first step), and that gain is counted. One that runs out of steps may have up to 50 meV left. The size correction (after Kumagai and Oba) uses a static permittivity of 12.7. Of the structures in PBEsol, 28 began from random distortions on the reported site, at charges of +2, +1 and −1, and 14 of these came to no usable end. Where PBEsol left other forms near the best there, the lowest few were relaxed in r²SCAN too. Next, six in PBEsol began from the best structure of a nearby charge. Last, at +3, 16 in PBEsol began with two of the host's O atoms joined, which led to a lower state at a charge of +3. That stage, with its finds carried to nearby charges, lowered the first supercell's own state by 1.59 eV at +3. Each of two sites of Dy had its own search through the charges. The numbers here are for the site Dy1, on which the defect costs least in r²SCAN, to within 0.05 eV, at a charge of 0.", "The levels on the other site are only for information, and are from r²SCAN's energies in the first supercell, counted from HSE06's valence-band top. On Dy2 it costs 0.11 eV more in mid-gap, and has (+1/0) unsettled at 0.89 eV; (0/−1) at 1.25 eV.", "This Mg has no valence electron left to give once the defect's charge is −1, so at +1 and +3 the further holes are on the host's atoms.", "Only the nearest neighbours are listed, so longer bonds may be left out.", "An element's sites are numbered in the order in which the structure lists them.", "Every value leaves out spin–orbit coupling, which in r²SCAN narrows the host's gap by 0.02 eV (0%).", "The host was relaxed with its symmetry kept. On a coarser k-mesh that both codes took, VASP's gap with the supercell's PAW files differs from our DFT code's in HSE06 by +0.041 eV (+0.7%), and in DD-RSH-CAM by +0.044 eV (+0.7%). The conduction-band bottom is set by our DFT code's gap, so depths below it from VASP's cells would change by as much against VASP's own.", "DD-RSH-CAM's share of exact exchange comes from the electronic permittivity in r²SCAN, and wasn't made self-consistent. Fitted to the screening in the random-phase approximation on r²SCAN's bands, its inverse range is 1.41 Å⁻¹.", "The search can still miss a lower structure. In 91 settled defects of a random sample, twelve further random starting structures at each charge that they held lowered the least energy at some Fermi level by over 0.1 eV in 11, in r²SCAN's first supercell. The median of those falls was 0.4 eV (17% of the gap), and the largest 1.9 eV. Counting unstable charges too, 27 of 424 states fell by over 0.1 eV. This record's values include no such further random structures.", "Our DFT code ran the hybrids, and any G₀W₀, on VASP's lattice, where its own r²SCAN has this crystal under a pressure of 3.3 GPa. ", "To scale any error here, 0.1 eV is 1.8% of this crystal's gap in HSE06. The tests and other runs of ours that the methods' notes cite mostly used earlier builds of the programs."], "on r²SCAN": ["Aligned by the mean electrostatic potential, HSE06's valence-band top lies 0.75 eV below r²SCAN's, and its conduction-band bottom 0.18 eV above r²SCAN's, whose gap is 4.52 eV with the supercell's settings. The 4f electrons of Dy are held in the core, so any band edge, level or trapping that they would bring is left out. Unless it is said below, a deep level stays put while those edges move, so its depth changes by that edge's shift.", "With r²SCAN, VASP also relaxed the states that are stable or nearly so in a larger supercell, of 160 atoms whose images lie 15.0 Å apart, and corrected them likewise. That changed their energies by 0.00 eV at +3, +0.01 eV at +1, −0.02 eV at 0 with the hole trapped and +0.02 eV at −1. The results include those changes, while the structures and the relaxation that follows a capture are the first cell's. Any other charge takes the change of the nearest one that was repeated without a trapped carrier. Counting from the valence-band top, the first cell alone gave (+3/+1) unsettled at 0.45 eV; (+1/0) unsettled at 0.56 eV; (0/−1) at 1.10 eV.", "The level (+2/+1) isn't settled: at a charge of +2, its electron might trap itself in so polar a crystal, and no distortion that would trap it was calculated. Whatever that state's energy, the charges +3 and +1 cross 0.45 eV above the valence-band top and 5.00 eV below the conduction-band bottom. The charge of +1 may not be stable at all, since the state at a charge of +2 may lie lower. The level (+1/0) isn't settled, since if the localised hole comes out too deep, it comes out too near the valence band. The crossing (+1/−1) doesn't depend on that, and lies 0.84 eV above the valence-band top. At the level (0/−1) the hole is localised on a pair of O that were 2.90 Å apart. Its energy is taken from the orbital that it empties, in the distorted cell with that orbital filled, since r²SCAN would spread it out, and moves with the valence-band top from r²SCAN to HSE06.", "At a charge of −1, it has 6 O at 2.23 to 2.28 Å, where Dy had 6 O at 2.28 Å. At a charge of +1, it has 6 O at 2.03 to 2.33 Å, where Dy had 6 O at 2.28 Å, and lies 0.3 Å off the site, and 2 O atoms have moved 0.7 Å towards the defect's site, and two O have formed a bond of 1.56 Å. At a charge of +3, it has 5 O at 1.99 to 2.38 Å, where Dy had 6 O at 2.28 Å (of which 1 O is now 2.60 Å away), and lies 0.5 Å off the site, and 2 O atoms have moved 1.0 to 1.2 Å off their sites, and two O have formed a bond of 1.52 Å. At a charge of 0 the defect has the localised hole. It is shared by two O, which close from 2.90 to 2.54 Å and hold 39% and 36% of its orbital.", "At a charge of 0 the defect can capture an electron from the conduction-band bottom, which frees 4.31 eV. The atoms then move, by 2.7 amu^½ Å in mass-weighted distance, and give 1.19 eV to phonons, so the emission peaks at 3.11 eV. Of that relaxation, 0.32 eV is the correction for the cell's size, mostly for the ions' polarisation beyond it. The motion and its forces are only those within the cell. By the forces that set off that motion, the phonons' mean energy is 51 meV, and so the Huang–Rhys factor is 24. That makes the band 0.58 eV wide at half its height in the cold, and 0.67 eV at 300 K. The two states' parabolas cross 2.0 eV up, which is the classical barrier to capture without light. Any error in HSE06's gap passes into these energies. Stiff modes rule the phonons' mean energy, so the Huang–Rhys factor is a lower bound. In our tests of an earlier version of this method in GaN, emission peaks were 0.15 to 0.9 eV too low, or 4 to 26% of its gap.", "These further numbers aren't settled. A state at a charge of +2 isn't counted, since this method can't put a further, loosely held hole on the same footing as the trapped first one. If it is counted, then by r²SCAN's own states, at +3, +2, +1, 0 and −1, without the trapped one, (+3/+2) lies 0.32 eV above the valence-band top, and (+2/+1) lies 0.58 eV above the valence-band top.", "There is only a bound on the energy at a charge of +2, so the levels on either side aren't settled. By this method a hole also traps itself in the perfect crystal, by 0.48 eV, so no more than the rest of its depth binds it to the defect.", "These numbers aren't settled, and are only for information. The charges that came out stable are +3, +1, 0 and −1. With the Fermi level at the valence-band top, the formation energy came out at 6.21 eV or less at a charge of +2. A bound isn't a run's energy, but that of the next charge with a weakly bound carrier added. Counted from the valence-band top, the runs put the level (+3/+1) at 0.45 eV and the level (+1/0) at 0.53 eV.", "O₂ is taken as no richer than at 1000 K and 1 bar, and all else is at 0 K. With the Fermi level less than 1.86 eV below the conduction-band bottom its energy is below zero, so it would form until it had pushed the Fermi level back.", "HSE06 often makes so wide a gap too narrow, by a few tenths of an eV or, in the widest, by over 2 eV, so levels may lie further from one edge or both than is given, and one just inside the true gap may be missed. The edges' error also passes into the formation energies of charged states, and of those with a shallow or localised carrier.", "At a charge of +3, some of the holes are in a bond between the host's own O atoms. In r²SCAN the lowest such bond that we found in the perfect crystal, calculated likewise, has its own level (+2/0) 0.33 eV above the valence-band top. The perfect crystal wasn't tried with several such bonds, which may attract each other, so a level at which a second one forms may still be the host's.", "The chemical potentials rest on energies at 0 K in r²SCAN, by our DFT code, of the elements, the host and any competing phases, each relaxed within its symmetry and searched for lower magnetic states in small cells. Those phases were picked from lists of known and predicted crystals by earlier calculations and learned potentials' estimates, so one may have been missed. Unmeasured cells that seem to be only the host with a little of the guest weren't counted.", "In our DFT code's runs too the 4f electrons of Dy were held in the core, which can put a potential that is counted from the metal some tenths of an eV off.", "Between the charges +3 and +1 this Mg's Bader charge changes by only 0.01 e, so the carriers that make that difference probably lie mostly on the host's atoms.", "Between the charges +1 and −1 this Mg's Bader charge changes by only 0.01 e, so the carriers that make that difference probably lie mostly on the host's atoms."], "on HSE06": ["Our DFT code then relaxed the perfect cell and eight of the defect's structures in HSE06, on the same lattice. The perfect cell's atoms hardly moved. The valence-band top and the gap of 5.46 eV are HSE06's by our DFT code for the crystal's own cell, whose atoms were relaxed likewise, but on a k-mesh and with its symmetry kept. That widened the gap by 0.01 eV. The 4f electrons of Dy are held in the core, so any band edge, level or trapping that they would bring is left out.", "At each structure's end our DFT code searched for a lower electronic state, with the net spin free. The atoms were held in that search, so it can miss a state that is lower only once they have moved. For the states that count it found none more than 0.03 eV lower.", "At a charge of +2 the defect was also relaxed from the structure and spin that it has in DD-RSH-CAM, which gave no clearly lower state that it holds tightly. At a charge of 0 the defect was also relaxed from the structure and spin that it has in DD-RSH-CAM, which gave no clearly lower state that it holds tightly.", "With r²SCAN, VASP also relaxed the states that are stable or nearly so in a larger supercell, of 160 atoms whose images lie 15.0 Å apart, and corrected them likewise. That changed their energies by 0.00 eV at +3, +0.01 eV at +1, −0.02 eV at 0 and +0.02 eV at −1. HSE06 wasn't run in that cell, and its energies at those charges are given the same changes. Any other charge takes the change of the nearest one that was repeated without a trapped carrier. Where its own hole is spread and not trapped, that state takes the change of the one without it.", "As the Fermi level rises through the gap, the defect's charge goes from +3 to +1, then −1. (+3/+1) lies 0.54 eV above the valence-band top and 4.92 eV below the conduction-band bottom. It takes more than one electron at once (negative U), and there the charge +2 lies 0.13 eV higher. (+1/−1) lies 0.91 eV above the valence-band top and 4.55 eV below the conduction-band bottom. It takes more than one electron at once (negative U), and there the charge 0 lies 0.12 eV higher.", "Counting from the valence-band top, the study from r²SCAN's energies, in HSE06's gap of 5.45 eV on r²SCAN's structure, has (+3/+1) unsettled at 0.45 eV; (+1/0) unsettled at 0.53 eV; (0/−1) at 1.15 eV. That study's energy at a charge of 0 isn't plain r²SCAN's, whose self-interaction tends to spread a carrier. The trapped hole's energy is taken from its orbital, as calculated in the same structure without that carrier.", "At a charge of −1, it has 6 O at 2.21 to 2.25 Å, where Dy had 6 O at 2.28 Å.", "The defect's own relaxation in HSE06 gained 0.07 eV at +3, 0.17 eV at +2, 0.05 eV at +1, 0.02 eV at 0 and 0.03 eV at −1. With self-interaction taken out, the study in r²SCAN traps a hole 1.15 eV from the valence-band top, at a charge of 0. Methods can differ by half an eV or more on such a carrier, even on one structure.", "The following capture's numbers are only for information, and aren't settled, since one of its two states isn't counted as stable. At a charge of 0 the defect can capture an electron from the conduction-band bottom, which frees 4.67 eV. Of that relaxation, 0.32 eV is the correction for the cell's size, mostly for the ions' polarisation beyond it. The motion and its forces are only those within the cell. By the forces that set off that motion, the phonons' mean energy is 51 meV, and so the Huang–Rhys factor is 26. That makes the band 0.62 eV wide at half its height in the cold, and 0.71 eV at 300 K. The two states' parabolas cross 2.0 eV up, which is the classical barrier to capture without light. Any error in HSE06's gap passes into these energies. This capture is at the level (0/−1), 0.80 eV above the valence-band top and 4.67 eV below the conduction-band bottom. That isn't among the levels above, since the state at a charge of 0 misses being stable by 0.12 eV where it comes nearest. In that state, with one unpaired electron and 88% of the atoms' spin on two O, it has 6 O at 2.12 to 2.26 Å, where Dy had 6 O at 2.28 Å.", "In the study in r²SCAN, the last hole at a charge of +3 is bound hardly more deeply, if at all, than one that traps itself in the perfect crystal, which gains 0.48 eV with its self-interaction avoided. So it may belong or pass to the host, and that charge may not be stable. HSE06 often makes so wide a gap too narrow, by a few tenths of an eV or, in the widest, by over 2 eV, so levels may lie further from one edge or both than is given, and one just inside the true gap may be missed.", "The search didn't go past a charge of +3, at which two O are bonded to each other. Such a state can often take a further hole, so a higher charge may be stable.", "At a charge of +3, some of the holes are in a bond between the host's own O atoms. In HSE06 the lowest such bond that we found in the perfect crystal, calculated likewise, has its own level (+2/0) 0.40 eV above the valence-band top. To move two of the defect's holes into one far away would cost 0.27 eV at +3. The perfect crystal wasn't tried with several such bonds, which may attract each other, so a level at which a second one forms may still be the host's."], "on DD-RSH-CAM": ["Our DFT code then relaxed the perfect cell and seven of the defect's structures in DD-RSH-CAM, on the same lattice. The perfect cell's atoms hardly moved. The valence-band top and the gap of 6.73 eV are DD-RSH-CAM's by our DFT code for the crystal's own cell, whose atoms were relaxed likewise, but on a k-mesh and with its symmetry kept. That narrowed the gap by 0.01 eV. The 4f electrons of Dy are held in the core, so any band edge, level or trapping that they would bring is left out. DD-RSH-CAM's share of exact exchange falls from 100% at short range to 25% at long range, which is the inverse of the crystal's electronic permittivity, and is half way between at 0.3 Å.", "At each structure's end our DFT code searched for a lower electronic state, with the net spin free. The atoms were held in that search, so it can miss a state that is lower only once they have moved. For the states that count it found none more than 0.03 eV lower.", "At a charge of +2 the defect was also relaxed from the structure and spin that it has in HSE06, which gave no clearly lower state that it holds tightly.", "With r²SCAN, VASP also relaxed the states that are stable or nearly so in a larger supercell, of 160 atoms whose images lie 15.0 Å apart, and corrected them likewise. That changed their energies by 0.00 eV at +3, +0.01 eV at +1, −0.02 eV at 0 and +0.02 eV at −1. DD-RSH-CAM wasn't run in that cell, and its energies at those charges are given the same changes. Any other charge takes the change of the nearest one that was repeated without a trapped carrier. Where its own hole is spread and not trapped, that state takes the change of the one without it.", "As the Fermi level rises through the gap, the defect's charge goes from +3 to +2, then +1, then −1. (+3/+2) lies 1.48 eV above the valence-band top and 5.25 eV below the conduction-band bottom. (+2/+1) lies 1.57 eV above the valence-band top and 5.15 eV below the conduction-band bottom. (+1/−1) lies 1.93 eV above the valence-band top and 4.79 eV below the conduction-band bottom. It takes more than one electron at once, but there the charge 0 lies 0.04 eV higher, so near that a negative U isn't shown.", "Counting from the valence-band top, the study from r²SCAN's energies, in HSE06's gap of 5.5 eV, has (+3/+1) unsettled at 0.45 eV; (+1/0) unsettled at 0.53 eV; (0/−1) at 1.15 eV. That puts (0/−1) 4.31 eV below HSE06's conduction-band bottom. That study's energy at a charge of 0 isn't plain r²SCAN's, whose self-interaction tends to spread a carrier. The trapped hole's energy is taken from its orbital, as calculated in the same structure without that carrier.", "At a charge of −1, it has 6 O at 2.20 to 2.25 Å, where Dy had 6 O at 2.28 Å. At a charge of +1, it has 6 O at 2.00 to 2.30 Å, where Dy had 6 O at 2.28 Å, and lies 0.3 Å off the site, and 2 O atoms have moved 0.7 to 0.8 Å towards the defect's site, and two O have formed a bond of 1.49 Å. At a charge of +2, with one unpaired electron and 83% of the atoms' spin on one O, it has 5 O at 1.97 to 2.22 Å, where Dy had 6 O at 2.28 Å (of which 1 O is now 2.71 Å away), and lies 0.5 Å off the site, and one O atom has moved 1.1 Å towards the defect's site, and two O have formed a bond of 1.47 Å. At a charge of +3, it has 5 O at 1.95 to 2.32 Å, where Dy had 6 O at 2.28 Å (of which 1 O is now 2.65 Å away), and lies 0.5 Å off the site, and 2 O atoms have moved 1.1 to 1.2 Å off their sites, and two O have formed a bond of 1.46 Å.", "The defect's own relaxation in DD-RSH-CAM gained 0.15 eV at +3, 0.36 eV at +2, 0.09 eV at +1, 0.87 eV at 0 and 0.04 eV at −1. With self-interaction taken out, the study in r²SCAN traps a hole 1.15 eV from the valence-band top, at a charge of 0. Methods can differ by half an eV or more on such a carrier, even on one structure.", "The following capture's numbers are only for information, and aren't settled, since one of its two states isn't counted as stable. At a charge of 0 the defect can capture an electron from the conduction-band bottom, which frees 4.83 eV. The atoms then move, by 3.3 amu^½ Å in mass-weighted distance, and give 1.37 eV to phonons, so the emission peaks at 3.46 eV. Of that relaxation, 0.33 eV is the correction for the cell's size, mostly for the ions' polarisation beyond it. The motion and its forces are only those within the cell. By the forces that set off that motion, the phonons' mean energy is 48 meV, and so the Huang–Rhys factor is 29. That makes the band 0.60 eV wide at half its height in the cold, and 0.71 eV at 300 K. The two states' parabolas cross 2.2 eV up, which is the classical barrier to capture without light. Any error in DD-RSH-CAM's gap passes into these energies. This capture is at the level (0/−1), 1.89 eV above the valence-band top and 4.83 eV below the conduction-band bottom. That isn't among the levels above, since the state at a charge of 0 misses being stable by 0.04 eV where it comes nearest. In that state, with one unpaired electron and 83% of the atoms' spin on one O, it has 6 O at 2.08 to 2.35 Å, where Dy had 6 O at 2.28 Å.", "The charge +2 is stable by only 0.05 eV, which is within this method's error, so it may not be stable at all. In our tests on oxides of Zn, Cd or main-group metals, DD-RSH-CAM's gap was usually wider than the measured one, in nine of them by 0.7 eV on average. So this gap may be too wide, and levels may lie nearer one edge or both than is given.", "The search can miss holes that are trapped on separate anions, and the hybrid was given a further start for them only where its notes say so, on one choice of atoms. So a state with several holes may lie lower than any here, by some tenths of an eV or more, which would move or add levels on the valence band's side.", "At a charge of +3, some of the holes are in a bond between the host's own O atoms. In DD-RSH-CAM the lowest such bond that we found in the perfect crystal, calculated likewise, has its own level (+2/0) 1.36 eV above the valence-band top. To move two of the defect's holes into one far away would cost 0.33 eV at +3. The perfect crystal wasn't tried with several such bonds, which may attract each other, so a level at which a second one forms may still be the host's."]}, "run_times": ["HSE06 single point, with a search for lower states, in our DFT code, 2 runs (80 atoms): 266 to 390 s each on 8 vCPUs (AMD EPYC).", "HSE06 relaxation, with a search for lower states, in our DFT code, 9 runs (80 atoms): 262 to 3,119 s each on 8 vCPUs (AMD EPYC, Intel Xeon).", "HSE06 band edges of the host in our DFT code (40 atoms): 62 s on 16 vCPUs (AMD EPYC).", "HSE06 relaxation of the host's own cell in our DFT code (40 atoms): 125 s on 8 vCPUs (AMD EPYC).", "HSE06 band edges of the host in our DFT code (40 atoms): 200 s on 8 vCPUs (Intel Xeon).", "DD-RSH-CAM single point, with a search for lower states, in our DFT code, 2 runs (80 atoms): 305 to 574 s each on 8 vCPUs (AMD EPYC).", "DD-RSH-CAM relaxation, with a search for lower states, in our DFT code, 8 runs (80 atoms): 232 to 7,224 s each on 8 vCPUs (AMD EPYC, Intel Xeon).", "DD-RSH-CAM band edges of the host in our DFT code (40 atoms): 78 s on 16 vCPUs (AMD EPYC).", "DD-RSH-CAM relaxation of the host's own cell in our DFT code (40 atoms): 244 s on 8 vCPUs (AMD EPYC).", "DD-RSH-CAM band edges of the host in our DFT code (40 atoms): 572 s on 8 vCPUs (Intel Xeon).", "HSE06 single point of a reference in our DFT code, 2 runs (2 atoms): 24 to 31 s each on 8 vCPUs (AMD EPYC).", "r²SCAN single point, with a search for lower states, in our DFT code, 5 runs (80 atoms): 59 to 240 s each on 8 vCPUs (AMD EPYC, Intel Xeon).", "r²SCAN single point of a reference in our DFT code, 2 runs (2 atoms): 4 s each on 8 vCPUs (AMD EPYC)."]}